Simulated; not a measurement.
{"formula": "Bi4Te3Se3", "space_group": "R3m", "property": "effective masses", "method": {"name": "HSE06 with spin–orbit coupling and without phonons, as the bare bands' conductivity masses, averaged over each edge's carriers at 300 K", "program": "dft"}, "notes": ["Coordinates of k are in the reciprocal axes of the conventional cell.", "The remaining notes are on the crystal's structure and ground state.", "The ground state's two gaps alone don't show whether spin–orbit coupling has inverted the bands.", "Without spin–orbit coupling, the gap in r²SCAN+rVV10 of a compound of Pb, Bi or Po can be far wider than the real one, as it is in PbTe and Bi₂Te₃.", "With spin–orbit coupling a gap in r²SCAN+rVV10 is usually too narrow, unless the bands are inverted, so it needn't be nearer the real one than the gap without."], "caution": "Some of these results are doubtful; see the notes after them.", "structure": {"cell": {"a": 4.264, "c": 60.932}, "sites": [["Bi", "3a", 0, 0, 0], ["Bi", "3a", 0, 0, 0.1012], ["Bi", "3a", 0, 0, 0.4961], ["Bi", "3a", 0, 0, 0.6054], ["Te", "3a", 0, 0, 0.1919], ["Te", "3a", 0, 0, 0.6957], ["Te", "3a", 0, 0, 0.9095], ["Se", "3a", 0, 0, 0.3024], ["Se", "3a", 0, 0, 0.4101], ["Se", "3a", 0, 0, 0.7985]], "relaxed_in": "r²SCAN+rVV10", "starting_structure": "a calculated one from the Materials Project"}, "values": {"electron_mass_mₑ": 0.3, "electron_mass_in_the_lightest_direction_mₑ": 0.21, "electron_mass_in_the_heaviest_direction_mₑ": 2.2, "electron_density_of_states_mass_mₑ": 0.44, "effective_density_of_conduction_states_at_300_K_per_cm3": 7.4e+18, "hole_mass_mₑ": 0.4, "hole_mass_in_the_lightest_direction_mₑ": 0.3, "hole_mass_in_the_heaviest_direction_mₑ": 1.0, "hole_density_of_states_mass_mₑ": 0.99, "effective_density_of_valence_states_at_300_K_per_cm3": 2.5e+19}, "ground_state": {"method": "r²SCAN+rVV10", "program": "dft", "energy_above_hull_meV_per_atom": 1, "magnetic_order": "none"}, "notes_on_the_results": {"notes": ["Electrons at 300 K, from the DFT code's levels in HSE06, with spin–orbit coupling. The sums are on a k-mesh of 11,616 points, which is filled where there are carriers. HSE06's levels were found at 46 distinct points, and give a gap of 0.16 eV. The electrons lie in one valley at Γ.", "Over all their valleys, the conductivity mass is 0.21 mₑ in the ab plane and 2.19 along c, with a harmonic mean of 0.30. The density-of-states mass is 0.44 mₑ, and so the complexity factor is 1.8, which is that mass over the conductivity mass's harmonic mean in all three directions, both unrounded, to the power 3/2. Among the calculated states within 0.1 eV of the edge, the next band lies at least 0.13 eV higher at the same wavevector.", "The sums are corrected by the error that their k-mesh leaves in r²SCAN, which changes the mean mass by 4%.", "By our limits, HSE06 was made self-consistent on a thinned k-mesh here. In our tests such a mesh left light masses up to 7% off where the direct gap was under 0.8 eV.", "The edge itself lies off its valley's centre, 0.04 eV nearer the gap, where the first two levels part. The distance to the next band is taken from their mean.", "The least direct gap is only 0.17 eV. Light masses often go nearly as that gap, and then share HSE06's error in it. Their mean at 300 K can be well above the mass at the edge itself.", "Holes at 300 K, from the DFT code's levels in HSE06, with spin–orbit coupling. The sums are on a k-mesh of 11,616 points, which is filled where there are carriers. HSE06's levels were found at 122 distinct points, and give a gap of 0.17 eV. The holes lie in one valley that takes in k = (0.06, 0, 1.19) and the points equivalent to it. At the edge the first two levels, usually one band's two spins, lie 0.04 eV apart. The density-of-states mass allows for that, and the distance to the next band is taken from their mean.", "Over all their valleys, the conductivity mass is 0.30 mₑ in the ab plane and 1.03 along c, with a harmonic mean of 0.40. The density-of-states mass is 0.99 mₑ, and so the complexity factor is 3.9, which is that mass over the conductivity mass's harmonic mean in all three directions, both unrounded, to the power 3/2. Among the calculated states within 0.1 eV of the edge, the next band lies at least 0.07 eV lower at the same wavevector."], "on_the_method": {"known_error": "We have no test on so narrow a gap, and in our tests on 15 crystals without moments and with gaps over 1 eV, HSE06's electron masses were typically 10% from the measured ones, while holes' are less sure."}}, "run_times": {"this_property": ["HSE06 single point with band energies (10 atoms, 49 k-points, bands at 1 k-point): 46 s on 16 vCPUs (AMD EPYC).", "r²SCAN single point with band energies, 2 runs (10 atoms, 25 k-points, bands at 53 k-points): 41 s each on 4 vCPUs (AMD EPYC).", "r²SCAN+SOC single point with band energies, 34 runs (10 atoms, 25 k-points): from 14 s (bands at 2 k-points) to 61 s (bands at 46 k-points) on 32 vCPUs (AMD EPYC), summing to 21 min.", "HSE06+SOC single point with band energies, 23 runs (10 atoms, 25 k-points): from 2.3 min (bands at 2 k-points) to 4.6 min (bands at 8 k-points) on 32 vCPUs (AMD EPYC), summing to 87 min.", "Together these used 58 vCPU-hours."]}}